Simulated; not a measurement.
{"formula": "V2Co2Rh", "space_group": "P4/mbm", "property": "Bader charges", "method": {"name": "r²SCAN, with Bader's analysis of the density", "program": "our DFT code", "known_error": "In our tests on over 100 crystals, our DFT code's and VASP's mean charges of an element differed by 0.01 e in the median, and by about 0.3 e at most, in perchlorates, where our DFT code's match a calculation with all the electrons."}, "notes": ["A Bader charge is not an oxidation state: in a salt it's usually smaller, and in an alloy it also counts how the atoms share the space.", "Our own script averages the atoms' charges, and gives any maximum of the density on a bond between two like atoms of a non-metal or metalloid to those atoms.", "Electrons between the atoms, as in an electride, count as an atom's unless the density has a maximum there.", "The remaining notes are on the crystal's structure and ground state.", "r²SCAN puts the magnetic metals Cr, Fe and Co too low in energy beside many of their compounds, so one that has been made can seem unstable, most of all where that element is among its competing phases."], "caution": "The crystal's structure or ground state is in some doubt; see the notes after the results.", "values": {"mean_charges_e": {"V": 1.11, "Co": -0.76, "Rh": -0.7}, "mean_basin_volumes_Å3": {"V": 9.2, "Co": 12.5, "Rh": 16.7}}, "structure": {"cell": {"a": 6.612, "c": 2.754}, "sites": [["V", "4g", 0.172, 0.672, 0], ["Co", "4h", 0.3708, 0.8708, 0.5], ["Rh", "2b", 0, 0, 0.5]], "relaxed_in": "r²SCAN", "starting_structure": "a calculated one from the Alexandria database"}, "ground_state": {"method": "r²SCAN", "program": "our DFT code", "energy_above_hull_meV_per_atom": 107, "magnetic_order": "antiferromagnetic", "kind_of_order_is_decided_in_this_method": false}, "notes_on_the_results": {"notes": ["The remaining notes are on the crystal's structure and ground state.", "The magnetic order is undecided, since the lowest states are too close to rank with confidence. DFT often gives a metal weak moments that the real one lacks, so this one's may not be real."]}, "run_times": {"this_property": ["Our DFT code, r²SCAN single point with Bader charges (10 atoms, 704 k-points, spin-polarised): 65 s on 16 vCPUs (AMD EPYC)."]}}